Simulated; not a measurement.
{"film": "amorphous Ga–Zn oxide (Ga:Zn = 1:5)", "defect": "one added H", "method": "Plane-wave PAW DFT in VASP 6.6.1, with the potentials In_d, Ga_d_GW, Zn, O and H, at 450 eV, in a periodic amorphous cell of about 72 metal atoms, made self-consistent at the one k-point (¼, ¼, ¼). Each run begins with a rough one in PBEsol, which in a charged cell gives a BRMIX warning, as it starts from neutral atoms. Every run is a single point at a structure that r²SCAN relaxed in our DFT code, in a cell that a learned potential had quenched. A defect's structure is a minimum from a search about one site. It needn't be the lowest there, nor its charge the stable one. The cell has one defect for about 100 O, and a uniform background cancels any charge. Its O are matched to the perfect film's by the least movement, which also names any vacant site, and a distance from the defect is from the nearest of that site and its H. r²SCAN and LAK are meta-GGAs, and HSE06 is a screened hybrid. A quadrupole coupling, as NMR sees it, is C_Q = eQV_zz/h, where V_zz is the largest principal value in size of the electric field gradient at the nucleus, with the atoms at rest and no spin. η is that tensor's asymmetry, from 0 to 1, and near 1 the sign of C_Q means little. Q is 2.85783 for ²H, −25.58 for ¹⁷O, 772 for ¹¹⁵In, 107 for ⁷¹Ga and 122 for ⁶⁷Zn, in mb (Pyykkö, Mol. Phys. 116, 1328, 2018), the last good to 8%. The cores are frozen, so their polarisation is left out. The atoms described are any H, any hydroxyl's O, the nearest metal to any H on metal and, where electrons are trapped, the nearby metal or pair of metals whose spheres gain most s electrons in r²SCAN. Beside an H, those must also match the metals that hold the electrons in our DFT code. If that leaves no O or no metal, the most changed one is added, which is that within 4 Å whose 1s level the defect moves most, up or down. In, Ga and Zn count as bonded to O within 2.65, 2.35 and 2.5 Å, and to H within 2.45, 2.2 and 2.25, and H to O within 1.3.", "film's_making": "The film is modelled by 7 cubic, periodic and stoichiometric cells of 150 atoms, with no surface and no hydrogen of their own. A learned potential cooled each from a melt, at 30 K/ps from 1,900 to 700 K, at no pressure. Most compositions were cooled more slowly, but those like this one then tend to crystallise. 1 more of this film's cells was dropped for beginning to crystallise. r²SCAN relaxed the cells to zero pressure, though a cube keeps a shear stress of about 1 GPa, and aged them: it put a vacancy (neutral, and +2) or a proton at each O, or a hydride beside each metal atom, relaxed, undid that and relaxed again, and kept any form that was over 0.04 eV lower with no O–O or metal–metal bond. A wider search can still find lower ones. A sputtered or ALD film isn't made so, and its structure may differ.", "known_errors": "Against PySCF's r²SCAN with all electrons in 11 small molecules, the gradients at In, Ga and Zn were on average 10 to 12% too small with the usual potentials, and 2 to 4% with semicore ones, which free the next s and p shells. With either they were about 4% too small at O, and 3% too large at H. In four cells of amorphous InGaZnO₄, semicore potentials raised In's by 10%, Ga's by 9% and Zn's by 4%. No value here is corrected for that. In five defects' cells with the usual potentials, a cutoff of 600 eV or four k-points moved an element's in r²SCAN by under 1% on average. No larger cell was tried, and no second code has repeated a film.", "lab_check": "Against seven measured couplings of Zn, Ga and O in crystalline oxides and hydroxides, r²SCAN's median miss was 20%, which misses our bar of 15%, LAK's 20% and HSE06's 18%. r²SCAN's were 20 to 26% too small at three Ga, 43% at the one Zn, and up to 17% too large at three O. With semicore potentials, which we tried afterwards, its median miss was 18%. We found none at In or H, or in a film.", "series": "Quadrupole couplings: added H atoms in amorphous Ga–Zn oxide (Ga:Zn = 1:5)", "cell": {"name": "cell 4, site 141", "atoms_with_no_defect": "Ga12 Zn60 O78", "side_Å": 12.46, "film's_density_g/cm³": 5.27}, "charge": "−1", "hydrogen_is": "a hydroxyl", "atoms_within_4_Å_of_the_defect_or_described_below,_by_their_numbers_in_this_cell,_xyz_in_Å": "H 150: 0.00 0.00 0.00; O 139: 0.77 0.15 0.57; O 141: -1.86 0.54 0.80; Zn 60: -0.63 0.31 2.24; Zn 48: 1.62 1.86 -0.50; O 148: -0.85 0.30 -2.49; Zn 31: 2.33 -1.34 0.68; Zn 47: -1.41 -1.52 -2.22; O 124: 2.73 -1.08 -1.28; O 75: -0.04 -2.76 -1.66; Zn 67: -3.21 -0.87 0.58; Zn 22: 2.06 1.18 2.46; Ga 3: -2.98 1.74 -0.02; O 76: 1.81 1.69 -2.47; Ga 10: 1.60 -2.09 -2.33; O 117: 3.03 1.73 0.80; O 86: -2.90 -1.89 -0.94; O 77: 2.76 -0.71 2.51; O 145: 0.70 3.68 -0.71; Zn 64: 0.12 -3.82 0.05; O 146: 0.48 1.15 3.63; Zn 26: 0.65 0.58 -3.74; O 89: -2.31 2.74 -1.42; O 147: -1.42 -1.06 3.44; Ga 11: -1.97 1.67 -2.89; O 142: 1.99 -3.38 0.59; Zn 68: -0.07 3.75 1.33", "about_this_form": ["Its H is bonded as at charge +1, and metals nearby trap the two further electrons. Except in Ga-rich films with no In, such forms nearly always lie over their site's form at +1 in HSE06, even with the Fermi level at the conduction edge.", "The film doesn't go back once this defect is undone, so its changes include a lasting rearrangement."], "nuclei": [{"nucleus": "²H of atom 150", "is": "a hydroxyl's H", "neighbours_(and_how_many_O_each_metal_has)": "nearest O at 0.974 and 2.10 Å; its O has Zn at 2.16 Å (4 O), Zn at 2.19 Å (4 O), Zn at 2.19 Å (4 O)", "C_Q_MHz": {"r²SCAN": 0.278, "LAK": 0.278, "HSE06": 0.28}, "η": {"r²SCAN": 0.02, "LAK": 0.02, "HSE06": 0.03}}, {"nucleus": "¹⁷O of atom 139", "is": "a hydroxyl's O", "neighbours_(and_how_many_O_each_metal_has)": "Zn at 2.16 Å (4 O), Zn at 2.19 Å (4 O), Zn at 2.19 Å (4 O); H at 0.974 Å", "from_the_defect_Å": 0.97, "in_the_perfect_film": "Zn at 1.93 Å (4 O), Zn at 2.01 Å (5 O), Zn at 2.04 Å (4 O), Zn at 2.08 Å (4 O)", "moved_from_there_Å": 1.83, "in_the_perfect_film_in_r²SCAN": {"C_Q_MHz": 3.88, "η": 0.83}, "C_Q_MHz": {"r²SCAN": -5.52, "LAK": -5.72, "HSE06": -5.62}, "η": {"r²SCAN": 0.33, "LAK": 0.34, "HSE06": 0.31}}, {"nucleus": "⁶⁷Zn of atom 68", "is": "a metal with a share of the trapped electrons", "neighbours": "O at 1.94 and 2.19 Å; nearest metal Zn at 2.51 Å", "from_the_defect_Å": 3.98, "in_the_perfect_film": "O at 1.91, 1.93, 2.00 and 2.18 Å; nearest metal Zn at 2.78 Å", "moved_from_there_Å": 1.3, "s_electrons_gained_in_r²SCAN": 0.16, "in_the_perfect_film_in_r²SCAN": {"C_Q_MHz": 24.5, "η": 0.98}, "C_Q_MHz": {"r²SCAN": 35.3, "LAK": 35.8, "HSE06": 36.0}, "η": {"r²SCAN": 0.83, "LAK": 0.84, "HSE06": 0.87}}], "other_atoms_within_4_Å": {"columns": "the atom (and its neighbours), its distance from the defect in Å, C_Q in MHz in the perfect film in r²SCAN, the same here in r²SCAN, LAK and HSE06, and η here in r²SCAN", "rows": ["O 141 (GaZn2) 2.10 -4.41 4.67 4.42 4.81 0.87", "Zn 60 (4 O) 2.35 49.0 31.7 32.3 32.4 0.70", "Zn 48 (4 O) 2.52 29.9 -23.0 -23.4 -23.9 0.60", "O 148 (GaZn2) 2.64 4.04 3.91 3.64 4.06 0.47", "Zn 31 (4 O) 2.77 21.9 24.4 25.1 24.9 0.86", "Zn 47 (4 O) 3.04 23.8 21.3 21.7 21.7 0.46", "O 124 (GaZn2) 3.20 4.12 4.62 4.37 4.76 0.36", "O 75 (GaZn3) 3.22 -0.89 1.31 1.19 1.37 0.43", "Zn 67 (4 O) 3.38 22.7 45.8 46.3 46.7 0.61", "Zn 22 (4 O, was 5 O) 3.42 14.5 -20.0 -20.3 -20.8 0.72", "Ga 3 (4 O) 3.45 20.9 -11.3 -11.2 -11.5 0.94", "O 76 (Zn4) 3.50 3.49 3.72 3.39 3.89 0.38", "Ga 10 (4 O) 3.52 11.1 14.2 14.2 14.9 0.35", "O 117 (Zn4) 3.59 -2.13 2.48 2.28 2.57 0.72", "O 86 (Zn4) 3.59 -2.80 -2.44 -2.32 -2.53 0.76", "O 77 (Zn4) 3.79 2.20 2.77 2.61 2.86 0.91", "O 145 (Zn4) 3.81 2.72 5.18 4.79 5.32 0.22", "Zn 64 (4 O) 3.82 -15.9 -18.6 -18.9 -19.6 0.74", "O 146 (Zn4) 3.83 2.40 -2.10 -2.02 -2.21 0.79", "Zn 26 (4 O) 3.84 18.3 20.1 20.6 20.3 0.39", "O 89 (Ga2Zn, was Ga2Zn2) 3.85 -2.50 4.35 4.11 4.48 0.32", "O 147 (GaZn2, was GaZn3) 3.87 3.28 4.90 4.66 5.03 0.66", "Ga 11 (4 O) 3.88 9.6 -6.3 -6.3 -6.6 0.86", "O 142 (Zn4) 3.97 -1.93 1.78 1.77 1.78 0.59"]}, "run_times": ["r²SCAN ground state, with core levels and field gradients, in VASP, 2 runs (150 to 151 atoms): 435 to 489 s each on 16 vCPUs (AMD EPYC).", "LAK ground state, with core levels and field gradients, in VASP (151 atoms): 377 s on 16 vCPUs (Intel Xeon).", "HSE06 ground state, with core levels and field gradients, in VASP (151 atoms): 2,490 s on 16 vCPUs (Intel Xeon)."]}